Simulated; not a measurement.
{"formula": "CsPrHgSe3", "space_group": "Cmcm", "property": "band gap", "method": {"name": "HSE06, without phonons or spin–orbit coupling, but for the values that name the coupling", "program": "our DFT code", "known_error": "In our tests on six semiconductors with 4f electrons in the core, HSE06's gap was narrower than the measured one, mostly an edge of absorption, by 0.35 eV on average and by up to 0.6."}, "notes": ["Real 4f levels can lie within the gap, and absorb light below it.", "The remaining notes are on the crystal's structure and ground state.", "Pr is calculated as trivalent, with its 4f electrons held in the core, so their moment and levels are left out. Its PAW file is pslibrary's, regenerated with an added f projector that was set by agreement with VASP.", "The ground state's values with spin–orbit coupling are our DFT code's without it, plus the changes that VASP finds in r²SCAN, since our DFT code can't add it with our PAW files that hold 4f electrons in the core."], "caution": "The crystal's structure or ground state is in some doubt; see the notes after the results.", "values": {"band_gap_eV": 2.26, "gap_type": "direct", "valence_top_at": "Γ", "conduction_bottom_at": "Γ", "least_direct_gap_eV": 2.26, "band_gap_with_spin_orbit_eV": 2.15, "least_direct_gap_with_spin_orbit_eV": 2.15}, "structure": {"cell": {"a": 4.367, "b": 15.758, "c": 11.336}, "sites": [["Cs", "4c", 0, 0.2569, 0.25], ["Pr", "4a", 0, 0, 0], ["Hg", "4c", 0, 0.5458, 0.25], ["Se", "4c", 0, 0.9376, 0.25], ["Se", "8f", 0, 0.3733, 0.549]], "relaxed_in": "r²SCAN+rVV10", "starting_structure": "a measured one from the Crystallography Open Database"}, "ground_state": {"method": "r²SCAN+rVV10", "program": "our DFT code", "energy_above_hull_meV_per_atom": 0, "band_gap_eV": 1.72, "band_gap_with_spin_orbit_eV": 1.61, "magnetic_order_without_4f_moments": "none"}, "notes_on_the_results": {"notes": ["The gap with spin–orbit coupling is HSE06's, less the 0.11 eV that the coupling takes from the gap in VASP's r²SCAN on this structure. That is only an estimate, and may be too wide, since VASP's band edges weren't searched for. The least direct gap with it is estimated in the same way. The coupling can't be added in our DFT code, since our PAW files with 4f electrons in the core are only scalar-relativistic.", "The remaining notes are on the crystal's structure and ground state.", "The ground state's band edges weren't searched for again with spin–orbit coupling, so its gap with that may be too wide."]}, "run_times": {"this_property": ["Our DFT code, HSE06 single point with band energies (12 atoms, 24 k-points, bands at 2 k-points): 2.1 min on 16 vCPUs (AMD EPYC)."]}}